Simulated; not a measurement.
{"formula": "Si", "space_group": "Fd-3m", "property": "point defect", "of": {"defect": "Mo on Si's site"}, "method": {"name": "DD-RSH-CAM supercell at one k-point, with the atoms relaxed from where r²SCAN left them after a search in PBEsol, and corrected for its size, with r²SCAN's changes of energy in a larger supercell of 128 atoms", "program": "VASP 6.6.1, with our DFT code for the band gap and the permittivities, and pydefect 0.10.1 for the correction", "known_error": "Only four levels of V to Ni in semiconductors were checked, which were 0.5 eV from measured ones on average and up to 1.2; those tests had no larger supercell, no relaxation in the hybrid and no 4d or 5d guest. This method failed a later check on impurities in Si. It missed 2 of 9 measured levels, and we allowed at most a fifth. With each missed one put at a band edge, it was off by 11% of the gap on average, and a guess of mid-gap by 25%. That leaves out 24 more, which it hadn't settled or hadn't been run for."}, "notes": ["Where Mo has a partly filled d or f shell, its levels are less sure, since its starting structures and spins come from semilocal functionals, and a hybrid too can misplace such a shell.", "Each charge's spin was chosen at a k-point that splits degenerate levels, and in PBEsol unless another came close there, so a higher one may be the true one. Only the nearest neighbours are listed, so longer bonds may be left out."], "values": {"host_band_gap_eV": 1.08, "stable_charges": [0], "transition_levels": []}, "structure": {"origin_choice": 2, "cell": {"a": 5.444}, "sites": [["Si", "8a", 0.125, 0.125, 0.125]], "relaxed_in": "r²SCAN", "starting_structure": "a measured one from the Crystallography Open Database"}, "ground_state": {"method": "r²SCAN", "program": "our DFT code", "energy_above_hull_meV_per_atom": 0, "magnetic_order": "none"}, "notes_on_the_results": {"notes": ["Charges from +2 to −2 were calculated, in a supercell of 54 atoms whose images lie 11.5 Å apart. There, at one mean-value k-point, away from Γ, VASP relaxed 21 defect structures with PBEsol, and then, with r²SCAN, the best at each charge that the defect held. A relaxation stops, often at its first step in the second functional, once it is predicted to gain under 4 meV more in the first or 8 meV in the second, and that gain is counted. One that runs out of steps may have up to 50 meV left. The size correction (after Kumagai and Oba) uses a static permittivity of 11.7.", "VASP then relaxed the perfect cell and six of the defect's structures in DD-RSH-CAM, on the same lattice. The perfect cell's atoms hardly moved. The valence-band top is the perfect cell's highest level, moved by r²SCAN's step from its k-point to the true top, and the gap of 1.1 eV is DD-RSH-CAM's by our DFT code. DD-RSH-CAM's share of exact exchange falls from 100% at short range to 8% at long range, which is the inverse of the crystal's electronic permittivity, and is half way between at 0.4 Å.", "With r²SCAN, VASP also relaxed the states that are stable or nearly so in a larger supercell, of 128 atoms whose images lie 15.4 Å apart, and corrected them likewise. That changed their energies by +0.05 eV at 0 and −0.02 eV at −1. DD-RSH-CAM wasn't run in that cell, and its energies at those charges are given the same changes.", "The defect is neutral at every Fermi level, with no level found in the gap. No positive state was found to be stable in the gap (though the crossing (+1/0) lies only 0.43 eV inside the valence band). No negative state was found to be stable in the gap (though the crossing (0/−1) lies only 0.14 eV inside the conduction band).", "Counting from the valence-band top, the study from r²SCAN's energies, in HSE06's gap of 1.1 eV, has (0/−1) at 1.12 eV. That puts (0/−1) 0.02 eV below HSE06's conduction-band bottom.", "At a charge of 0, with two unpaired electrons and 86% of the atoms' spin on one Mo, it has 4 Si at 2.42 to 2.46 Å, where Si had 4 Si at 2.36 Å.", "The defect's own relaxation in DD-RSH-CAM gained 0.02 eV at +2, 0.01 eV at +1, 0.00 eV at 0, 0.01 eV at −1 and 0.00 eV at −2.", "The functionals r²SCAN, HSE06 and DD-RSH-CAM disagree on whether this defect can turn negative (an acceptor level): in r²SCAN it is stable at a charge of 0 and −1; in HSE06 and DD-RSH-CAM at 0. A level counts here however deep it is, and needn't dope the crystal. Further charges may be stable in r²SCAN. No level has a value in two of them. These results aren't independent: each hybrid starts from r²SCAN's structures and spins and tries no other charge, and r²SCAN takes HSE06's band edges.", "Across a series of dopants on Si's site in this crystal, r²SCAN, HSE06 and DD-RSH-CAM agree on the trend of the levels that all three give as values. Among 11 dopants, 61 pairs of those levels have the same charges and lie at least 5% of the gap apart in some functional, and all three put 61 of these pairs in the same order. That leaves out any level that one of them doesn't settle, on which they may agree less. On whether a dopant can turn positive, negative, both or neither anywhere in the gap, they agree for 14 of the 19 whose stable charges all three give.", "The remaining notes are on the crystal's structure and ground state.", "At its size, the gap in r²SCAN is typically 20 to 40% too narrow, by our tests, and can be under half the real one."]}, "run_times": {"this_property": ["Our DFT code, r²SCAN DFPT permittivity and Born charges with their ground state (2 atoms, 7×7×7 k-mesh, 12×12×12 k-mesh for the density and further k-points of its own for the field's response): 10 s on 4 vCPUs (Intel Xeon).", "Our DFT code, RPA@r²SCAN dielectric matrix at one q-point with its ground state (2 atoms, 2×2×2 k-mesh, 362 empty bands, 150 eV screening cutoff): 2 s on 4 vCPUs (Intel Xeon).", "Our DFT code, DD-RSH-CAM single point (2 atoms, 7×7×7 k-mesh): 3 s on 16 vCPUs (Intel Xeon).", "Our DFT code, DD-RSH-CAM's screened stand-in single point with band energies (2 atoms, 7×7×7 k-mesh, bands at 3 k-points): 5 s on 16 vCPUs (Intel Xeon).", "Our DFT code, r²SCAN single point (2 atoms, 6×6×6 k-mesh): 5 s on 4 vCPUs (Intel Xeon).", "Our DFT code, HSE06 single point with band energies (2 atoms, 7×7×7 k-mesh, bands at 3 k-points): 4 s on 16 vCPUs (Intel Xeon).", "Our DFT code, r²SCAN single point with band energies (2 atoms, 432 k-points, bands at 4 k-points): 5 s on 4 vCPUs (Intel Xeon).", "Our DFT code, r²SCAN DFPT Γ-point phonons, permittivity and Born charges with their ground state (2 atoms, 7×7×7 k-mesh, 12×12×12 k-mesh for the density and further k-points of its own for the field's response): 14 s on 4 vCPUs (Intel Xeon).", "pydefect, finite-size charge corrections, 26 runs: 1 to 4 s each on 4 vCPUs (AMD EPYC), summing to 59 s.", "Its runs, timed or not, include those on the perfect crystal, and the semilocal search for the defect's structures."]}}